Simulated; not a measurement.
{"formula": "Au2O3", "space_group": "Fdd2", "property": "effective masses", "method": {"name": "r²SCAN without spin–orbit coupling or phonons, as the bare bands' conductivity masses, averaged over each edge's carriers at 300 K", "program": "The DFT code and BoltzTraP2 26.3.1", "known_error": "We have no test on the edges of a gap that may lie between d levels, whose masses depend strongly on the functional."}, "notes": ["A carrier's mass is the harmonic mean over directions.", "The distance to the next band is the least at one k-point, among the states within 0.1 eV of the edge.", "Coordinates of k are in the reciprocal axes of the conventional cell.", "The remaining notes are on the crystal's structure and ground state.", "In our tests on compounds of Rh, Ir, Pd, Pt or Au with oxygen or a halogen, the gap in r²SCAN was typically 30 to 50% narrower than HSE06's, which may itself be too wide."], "caution": "Some of these results are doubtful; see the notes after them.", "structure": {"cell": {"a": 10.534, "b": 12.867, "c": 3.911}, "sites": [["Au", "16b", 0.1167, 0.2045, 0], ["O", "8a", 0, 0, 0.0648], ["O", "16b", 0.0187, 0.3321, 0.1348]], "relaxed_in": "r²SCAN", "starting_structure": "a measured one from the Crystallography Open Database"}, "values": {"electron_mass_mₑ": 1.0, "electron_masses_by_direction_mₑ": {"along a": 0.87, "along c": 1.0, "along b": 1.3}, "electron_density_of_states_mass_mₑ": 2.5, "effective_density_of_conduction_states_at_300_K_per_cm3": 1e+20, "conduction_bottom_at": "near k = (1, 0.67, 0.28)", "distance_to_the_next_conduction_band_eV": 0.44, "hole_mass_mₑ": 2.5, "hole_masses_by_direction_mₑ": {"along a": 2.0, "along b": 2.4, "along c": 3.8}, "hole_density_of_states_mass_mₑ": 3.9, "effective_density_of_valence_states_at_300_K_per_cm3": 1.9e+20, "valence_top_at": "near k = (0, 0, 0.38)", "distance_to_the_next_valence_band_eV": 0.1}, "ground_state": {"method": "r²SCAN", "program": "dft", "energy_above_hull_meV_per_atom": 0, "magnetic_order": "none"}, "notes_on_the_results": {"notes": ["The gap of these bands, 1.30 eV, is well under HSE06's with spin–orbit coupling, 2.51, so their edges may be other states than the real ones, or have other shapes."]}, "run_times": {"this_property": ["r²SCAN single point with band energies, 2 runs (10 atoms, 81 k-points): 4 s (bands at 1 k-point) and 31 s (bands at 82 k-points) on 4 vCPUs (AMD EPYC).", "r²SCAN single point with band energies, 4 runs (10 atoms, 81 k-points): from 10 s (bands at 320 k-points) to 26 s (bands at 283 k-points) on 16 vCPUs, summing to 77 s.", "BoltzTraP2, band interpolation and Boltzmann transport (10 atoms, 5 bands, 586 irreducible k-points): 5 s on 4 vCPUs (AMD EPYC).", "Together these used 23 vCPU-minutes."]}}